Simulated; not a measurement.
{"formula": "Ba2MoN3", "space_group": "Cmce", "property": "Bader charges", "method": {"name": "r²SCAN, with Bader's analysis of the density", "program": "our DFT code", "known_error": "In our tests on over 100 crystals, our DFT code's and VASP's mean charges of an element differed by 0.01 e in the median, and by about 0.3 e at most, in perchlorates, where our DFT code's match a calculation with all the electrons."}, "notes": ["A Bader charge is not an oxidation state: in a salt it's usually smaller, and in an alloy it also counts how the atoms share the space.", "Our own script averages the atoms' charges, and gives any maximum of the density on a bond between two like atoms of a non-metal or metalloid to those atoms.", "Electrons between the atoms, as in an electride, count as an atom's unless the density has a maximum there."], "values": {"mean_charges_e": {"Ba": 1.37, "Mo": 1.91, "N": -1.55}, "mean_basin_volumes_Å3": {"Ba": 26.1, "Mo": 12.7, "N": 17.8}}, "structure": {"cell": {"a": 6.05, "b": 11.759, "c": 13.282}, "sites": [["Ba", "8f", 0, 0.0644, 0.1349], ["Ba", "8f", 0, 0.1399, 0.5853], ["Mo", "8f", 0, 0.2409, 0.3379], ["N", "8e", 0.25, 0.2682, 0.25], ["N", "8f", 0, 0.0904, 0.3759], ["N", "8f", 0, 0.1577, 0.946]], "relaxed_in": "r²SCAN", "starting_structure": "a calculated one from the Materials Project"}, "ground_state": {"method": "r²SCAN", "program": "our DFT code", "energy_above_hull_meV_per_atom": 32, "magnetic_order": "none"}, "run_times": {"this_property": ["Our DFT code, r²SCAN single point with Bader charges (24 atoms, 240 k-points): 35 s on 16 vCPUs (AMD EPYC)."]}}